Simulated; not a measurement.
{"formula": "CoAs", "space_group": "Pnma", "property": "magnetic moments under pressure", "method": {"name": "r²SCAN, from cells of slightly less and more volume with the shape and atoms relaxed, at 0 K", "program": "dft", "known_error": "In our tests of r²SCAN on three strongly magnetic metals, the net moment's fall with pressure was within 12% of the measured one in two of them, but three times too small in YFe₂, and in 29 crystals whose d ln m/d ln V was 1 or more, another meta-GGA found no magnetic order in half, and typically differed by a factor of two in the rest."}, "notes": ["The remaining notes are on the crystal's structure and ground state.", "r²SCAN puts the magnetic metals Cr, Fe and Co too low in energy beside many of their compounds, so one that has been made can seem unstable, most of all where that element is among its competing phases.", "r²SCAN can give a metal moments that are too large, or that the real one lacks, and can choose the wrong order."], "structure": {"cell": {"a": 5.218, "b": 3.455, "c": 5.86}, "sites": [["Co", "4c", -0.0013, 0.25, 0.2054], ["As", "4c", 0.2034, 0.25, 0.5855]], "relaxed_in": "r²SCAN", "starting_structure": "a measured one from the Crystallography Open Database"}, "values": {"log_moment_slope_with_log_volume": 2.84, "hydrostatic_bulk_modulus_GPa": 159}, "measured": ["Measured: bulk modulus 123 GPa (MnP-type orthorhombic, high-pressure diffraction)."], "ground_state": {"method": "r²SCAN", "program": "dft", "energy_above_hull_meV_per_atom": 17, "magnetic_order": "ferromagnetic"}, "notes_on_the_results": {"notes": ["With 2% less and more volume (steps of 0.02 in ln V), and the shape and atoms relaxed, in the same magnetic order, the pressure changes by +3.34 and −3.02 GPa, which is a bulk modulus of 159 GPa. Each 1% of volume changes a by 0.24%, b by 0.31% and c by 0.45%.", "The integral of the spin density's size, which is 0.22 μB per atom, changes by −5.24% when squeezed and by +6.10% when stretched, so d ln m/d ln V is 2.84. The net moment changes by −0.016 and +0.019 μB per formula unit."]}, "run_times": {"this_property": ["r²SCAN relaxation in a fixed cell, 6 runs (8 atoms, 840 k-points, spin-polarised): from 14 s (1 step) to 37 s (4 steps) on 16 vCPUs (AMD EPYC), summing to 2.6 min."]}}